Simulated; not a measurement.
{"formula": "SnTe", "space_group": "Fm-3m", "property": "the optical frequencies, with the atoms that move in each", "method": {"name": "lattice dynamics at Γ, starting from the crystal as relaxed in B3LYP", "program": "our DFT code", "run_in": "B3LYP", "as_run": ["Our DFT code calculated the vibrations at Γ by perturbation theory in B3LYP, for the relaxed crystal."], "by_quantity": ["highest phonon at Γ without LO–TO splitting: B3LYP; negative for an imaginary frequency, so the structure is unstable in this method"], "in_general": "The harmonic frequencies at the zone centre of the primitive cell are calculated in the ground state's own method and magnetic order, for a metal or an insulator. They leave out the longitudinal shift, anharmonicity and the rest of the zone, so they can't show that a crystal is stable. Against 15 or more crystals' measurements, r²SCAN's and HSE06's highest frequency was typically 2 or 3% off, more if soft. Our DFT code gives the force constants, or VASP the forces on displaced atoms, from which our own scripts take them. The scripts impose the crystal's symmetry and the acoustic sum rule, and find the modes.", "caveats": ["An imaginary frequency means that in B3LYP the crystal would distort along that vibration."]}, "notes": ["Our DFT code calculated the vibrations at Γ by perturbation theory in B3LYP, for the relaxed crystal."], "caution": "Some of these results are doubtful; see the notes after them.", "values": {"lowest_optical_vibration_at_Γ_in_cm⁻¹": -79, "highest_vibration_at_Γ_without_the_longitudinal_shift_in_cm⁻¹": -79}, "structure": {"cell": {"a": 6.532}, "sites": [["Sn", "4a", 0, 0, 0], ["Te", "4b", 0.5, 0.5, 0.5]], "relaxed_in": "B3LYP", "starting_structure": "a measured one from the Crystallography Open Database"}, "notes_on_the_results": {"notes": ["Optical vibrations at Γ in cm⁻¹: 79i (×3). Its kinetic energy is 52% Sn and 48% Te. In a polar crystal these are the transverse frequencies.", "An imaginary frequency means that in B3LYP the crystal would distort along that vibration. Moving the atoms along the vibration at 79i cm⁻¹ would lower the space group to I4mm, R3m or Imm2, or further, depending on how its components are combined.", "With an imaginary vibration, no element's frequency in step with its copies is given, nor the root mean square of all."]}, "run_times": {"this_calculation": ["Our DFT code, B3LYP DFPT Γ-point phonons with their ground state (2 atoms, 8×8×8 k-mesh): 51 s on 32 vCPUs (Intel Xeon)."]}}